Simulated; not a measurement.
{"formula": "BaCaZn2Ge2", "space_group": "P-3m1", "property": "surface energy and work function", "of": {"face": "(0 0 0 1)", "termination": "half a plane of Ba, with Ge at 2.43 Å beneath it as cut"}, "method": {"name": "r²SCAN on a slab", "program": "dft", "known_error": "In our r²SCAN tests, work functions were 0.2 eV too low on average and up to 0.7 (37 faces of 16 crystals), and five elements' mean surface energies within 21% of measurement; compounds' are untested."}, "notes": ["The surface stress is rough: in our test on one face of a metal, it went from 0.8 to 1.9 N/m with the mesh and the thickness.", "The cut leaves half of one plane on each side, and a face that ends in a whole plane can have very different values.", "The cut breaks 18.3 Ba–Ge (3.49 Å) and 18.3 Ba–Zn (3.56 Å) bonds per nm², for the two new faces together.", "The slab is bare and stoichiometric. A learned potential (PET-OMat) chose its cut and starting positions, from which r²SCAN relaxed it, with its middle held. A reconstruction may have been missed, and no other thickness was tried."], "caution": "Some of these results are doubtful; see the notes after them.", "values": {"surface_energy_J_per_m2": 0.83, "work_function_eV": 1.62, "tensile_surface_stress_averaged_over_directions_N_per_m": 0.4, "outer_atoms_move_out_from_slab_middle_A": {"Ba": -0.36}}, "structure": {"cell": {"a": 4.349, "c": 8.929}, "sites": [["Ba", "1a", 0, 0, 0], ["Ca", "1b", 0, 0, 0.5], ["Zn", "2d", "1/3", "2/3", 0.2829], ["Ge", "2d", "1/3", "2/3", 0.728]], "relaxed_in": "r²SCAN", "starting_structure": "a calculated one from the Open Quantum Materials Database", "slab": {"atoms": 24, "thickness_A": 17.9, "surface_cell": {"a": 4.35, "b": 7.53, "gamma": 90.0}}}, "ground_state": {"method": "r²SCAN", "program": "dft", "energy_above_hull_meV_per_atom": 0, "magnetic_order": "none"}, "notes_on_the_results": {"notes": ["Those differ slightly, which adds to the error of any difference between the runs, and can by itself fail a check."]}, "run_times": {"this_property": ["The learned potential PET-OMat, first guess at the structure, which DFT may not use (6 atoms): 8 s on 4 vCPUs (AMD EPYC).", "The learned potential PET-OMat, screening and relaxations of candidate slabs, 3 runs (at most 112 atoms): from 41 s (1 face) to 3.1 min (12 faces) on 16 vCPUs (AMD EPYC), summing to 4.8 min.", "r²SCAN relaxation in a fixed cell, 4 runs (cell with vacuum): from 47 s (24 atoms, 45 k-points, 5 steps) to 3.1 min (60 atoms, 18 k-points, 7 steps) on 16 vCPUs (Intel Xeon), summing to 7.1 min.", "r²SCAN single point, 5 runs: from 39 s (12 atoms, 832 k-points) to 3.4 min (60 atoms, 39 k-points, cell with vacuum) on 16 vCPUs, summing to 7.1 min.", "r²SCAN single point, 2 runs (6 atoms): 2.4 min (1,482 k-points) and 2.7 min (1,495 k-points) on 4 vCPUs (Intel Xeon).", "r²SCAN single point (24 atoms, 104 k-points, cell with vacuum): 50 s on 16 vCPUs (AMD EPYC).", "Together these used 5.6 vCPU-hours.", "These runs were for 4 cuts of its faces together."]}}